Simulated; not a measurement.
{"formula": "Sr2AgSb", "space_group": "Amm2", "property": "band gap", "method": {"name": "HSE06, without phonons or spin–orbit coupling, but for the values that name the coupling", "program": "dft", "known_error": "In our tests HSE06 closed several narrow gaps, of up to 0.3 eV, and an optical one of 0.75 eV. A zero can also be false where the real crystal has a lower symmetry."}, "caution": "The crystal's structure or ground state is in some doubt; see the notes after the results.", "values": {"band_gap_eV": 0.0, "band_gap_with_spin_orbit_eV": 0.0}, "structure": {"cell": {"a": 4.74, "b": 4.523, "c": 12.088}, "sites": [["Sr", "2a", 0, 0, 0], ["Sr", "2b", 0.5, 0, 0.2782], ["Ag", "2a", 0, 0, 0.7156], ["Sb", "2b", 0.5, 0, 0.5621]], "relaxed_in": "r²SCAN+rVV10", "starting_structure": "a calculated one from the Alexandria database"}, "ground_state": {"method": "r²SCAN+rVV10", "program": "dft", "energy_above_hull_meV_per_atom": 101, "band_gap_eV": 0.0, "band_gap_with_spin_orbit_eV": 0.0, "magnetic_order": "none"}, "notes_on_the_results": {"notes": ["The bands touch, cross or nearly do, so any gap is under 0.05 eV.", "The band edges aren't followed once the gap has closed, so how far the bands overlap or have crossed is unknown.", "When HSE06 is made self-consistent with spin–orbit coupling, any gap is still under 0.05 eV.", "The remaining notes are on the crystal's structure and ground state.", "Another structure of this formula, one built by analogy with a form of Sr₂AuSb, in space group Fm-3m, lies 16 meV per atom below the crystal.", "The ground state's bands, in r²SCAN+rVV10, touch or overlap only slightly, and that functional can close a real gap."]}, "run_times": {"this_property": ["HSE06 single point with band energies (4 atoms, 144 k-points, bands at 8 k-points): 19 s on 16 vCPUs (AMD EPYC).", "HSE06+SOC single point with band energies (4 atoms, 144 k-points, bands at 3 k-points): 3.6 min on 16 vCPUs (Intel Xeon).", "Together these used 63 vCPU-minutes."]}}